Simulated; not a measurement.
{"series": "Exchange of Br in MBr4 with SiH4, giving the hydride and SiH3–Br, in the gas", "what_changes": "the central atom, M", "about": "These values are gathered from the members' own records, and the series may have further members that aren't given here. A pair of members is compared in the methods that have both. The methods disagree on it if two put it in opposite orders, each by more than any stated margin, and it's otherwise too close to tell if one is within that margin. Signs are counted likewise. A percentage is null where the mean size is within the margin. Agreement between methods doesn't show that they're right.", "quantities": [{"quantity": "the reaction's enthalpy at 298 K, in kJ/mol", "methods_and_checks": ["Single points, in Gaussian bases, on PBE0-D3(BJ) structures, with shared vibrational and spin–orbit terms. CCSD(T) is in a triple-zeta basis, with MP2's correction to quadruple zeta. A member may never have been made. The check that follows covers only the members that are marked as within it. On 30 measured exchange enthalpies (nearly all the mean, per ligand, of replacing all of a centre's halides, methyls or hydrides with HF or water), ωB97M-V is off by a mean of 5 kJ/mol (11%), and passes the marks that were set beforehand."], "members": [{"member": "TiBr4", "ωB97M-V": 80.8, "PBE0-D3(BJ)": 96.1, "r²SCAN-D4": 107.6, "ωB97M(2)": 108.2, "CCSD(T)": 98.0}, {"member": "MoBr4", "ωB97M-V": 28.1, "PBE0-D3(BJ)": 38.8, "r²SCAN-D4": 45.7, "ωB97M(2)": 44.5, "CCSD(T)": 33.7}, {"member": "WBr4", "ωB97M-V": 28.8, "PBE0-D3(BJ)": 36.7, "r²SCAN-D4": 42.2, "ωB97M(2)": 40.6, "CCSD(T)": 36.0}], "agreement": {"margin": 4.0, "all methods": {"on_each_member's_sign": {"agree": 3, "disagree": 0}, "on_each_pair's_order": {"agree": 2, "disagree": 0, "too_close_to_tell": 1}}, "PBE0-D3(BJ) against ωB97M-V": {"on_each_member's_sign": {"agree": 3, "disagree": 0}, "on_each_pair's_order": {"agree": 2, "disagree": 0, "too_close_to_tell": 1}, "mean_difference": 11.3, "mean_absolute_difference_as_percent_of_the_mean_size": 24.6, "mean_absolute_difference_in_changes_between_members_as_percent_of_their_mean_size": 14.0}, "r²SCAN-D4 against ωB97M-V": {"on_each_member's_sign": {"agree": 3, "disagree": 0}, "on_each_pair's_order": {"agree": 2, "disagree": 0, "too_close_to_tell": 1}, "mean_difference": 19.3, "mean_absolute_difference_as_percent_of_the_mean_size": 42.0, "mean_absolute_difference_in_changes_between_members_as_percent_of_their_mean_size": 25.4}, "ωB97M(2) against ωB97M-V": {"on_each_member's_sign": {"agree": 3, "disagree": 0}, "on_each_pair's_order": {"agree": 2, "disagree": 0, "too_close_to_tell": 1}, "mean_difference": 18.5, "mean_absolute_difference_as_percent_of_the_mean_size": 40.4, "mean_absolute_difference_in_changes_between_members_as_percent_of_their_mean_size": 29.6}, "CCSD(T) against ωB97M-V": {"on_each_member's_sign": {"agree": 3, "disagree": 0}, "on_each_pair's_order": {"agree": 2, "disagree": 0, "too_close_to_tell": 1}, "mean_difference": 10.0, "mean_absolute_difference_as_percent_of_the_mean_size": 21.8, "mean_absolute_difference_in_changes_between_members_as_percent_of_their_mean_size": 22.0}}}, {"quantity": "the saddle point's enthalpy over the separate reactants at 298 K, in kJ/mol", "methods_and_checks": ["Single points, in Gaussian bases, on PBE0-D3(BJ) structures, with shared vibrational and spin–orbit terms. CCSD(T) is in a triple-zeta basis, with MP2's correction to quadruple zeta. A member may never have been made. The check that follows covers only the members that are marked as within it. A check on 9 measured activation energies (of β-hydride elimination from alkyls of B, Al and Ga, and of the decay of SiH4, Si2H6 and GeH4) missed its marks, as only 5 gave a saddle in PBE0. With ωB97M-V added for such saddles, 9 of the same cases give one, and ωB97M-V is off by a mean of 10 kJ/mol (6.3%), and most on Si2H6, whose saddle lies under its products. Its changes between like molecules are 83% off, and too few are clear for a verdict. Any complex of the two reactants isn't calculated here. Where a Lewis acid meets a base such as NH3 or H2O, the barrier from their complex can be higher by 100 kJ/mol or more."], "members": [{"member": "TiBr4", "ωB97M-V": 123.2, "PBE0-D3(BJ)": 109.4, "r²SCAN-D4": 119.8, "ωB97M(2)": 128.8, "CCSD(T)": 123.3}, {"member": "MoBr4", "note": "Oxidative addition followed by reductive elimination, a common path on a centre with d electrons to spare, wasn't searched.", "ωB97M-V": 94.3, "PBE0-D3(BJ)": 82.7, "r²SCAN-D4": 92.8, "ωB97M(2)": 97.0, "CCSD(T)": 94.1}, {"member": "WBr4", "note": "Oxidative addition followed by reductive elimination, a common path on a centre with d electrons to spare, wasn't searched.", "ωB97M-V": 77.7, "PBE0-D3(BJ)": 61.0, "r²SCAN-D4": 69.3, "ωB97M(2)": 76.9, "CCSD(T)": 79.6}], "agreement": {"margin": 4.0, "all methods": {"on_each_member's_sign": {"agree": 3, "disagree": 0}, "on_each_pair's_order": {"agree": 3, "disagree": 0}}, "PBE0-D3(BJ) against ωB97M-V": {"on_each_member's_sign": {"agree": 3, "disagree": 0}, "on_each_pair's_order": {"agree": 3, "disagree": 0}, "mean_difference": -14.0, "mean_absolute_difference_as_percent_of_the_mean_size": 14.3, "mean_absolute_difference_in_changes_between_members_as_percent_of_their_mean_size": 11.2}, "r²SCAN-D4 against ωB97M-V": {"on_each_member's_sign": {"agree": 3, "disagree": 0}, "on_each_pair's_order": {"agree": 3, "disagree": 0}, "mean_difference": -4.43, "mean_absolute_difference_as_percent_of_the_mean_size": 4.5, "mean_absolute_difference_in_changes_between_members_as_percent_of_their_mean_size": 15.2}, "ωB97M(2) against ωB97M-V": {"on_each_member's_sign": {"agree": 3, "disagree": 0}, "on_each_pair's_order": {"agree": 3, "disagree": 0}, "mean_difference": 2.5, "mean_absolute_difference_as_percent_of_the_mean_size": 3.1, "mean_absolute_difference_in_changes_between_members_as_percent_of_their_mean_size": 14.1}, "CCSD(T) against ωB97M-V": {"on_each_member's_sign": {"agree": 3, "disagree": 0}, "on_each_pair's_order": {"agree": 3, "disagree": 0}, "mean_difference": 0.6, "mean_absolute_difference_as_percent_of_the_mean_size": 0.7, "mean_absolute_difference_in_changes_between_members_as_percent_of_their_mean_size": 4.6}}}]}